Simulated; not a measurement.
{"formula": "La2Ni4PtSb3", "space_group": "P-4m2", "property": "orbital make-up of the electronic states", "method": {"name": "r²SCAN, with Löwdin's projections of the states", "program": "our DFT code", "known_error": "In our tests on 61 crystals, our DFT code and VASP agreed within 0.05 eV on a centre and 1 point on a share nine times in ten, but another choice of orbitals often changes a share by 10 to 60% of itself, and typically moves a centre by 0.1 eV, or by 0.3 for an early metal's d and 0.7 for a metal's p."}, "notes": ["Our DFT code projects the states on free atoms' orbitals, made orthogonal by Löwdin's method, and our own script averages over energy, so counts and shares are approximate.", "A shell's centre is the mean energy of the middle 80% of its filled states, over all its element's atoms, and its marks are the means around their 10% and 90% points. Its count includes its share of the bonds, so a formally empty shell has one too.", "Energies are from the Fermi level, and states are counted down to −12 eV, or −17 for La 5d, Sb 5s and Sb 5p. A shell may have gaps between its marks, so its centre is a mean and needn't be a level. Weight in a distant band can pull a mark far out, and the centre too.", "Densities of states are of both spins, and are converged to about 5%, except beside narrow peaks and in dips. Those at the Fermi level are averaged over about 0.1 eV, so beside a steep edge they take in its tail.", "The rest of the states lies in shells that aren't named, such as most elements' outer s, or in no orbital, as between the atoms. Most metals' empty p shells aren't projected on, so their neighbours' counts and shares take in part of that weight.", "The d shell of La is wide enough to take in part of the neighbours' states, so its weight in the filled states and at the Fermi level can be too high.", "The f shell of La is empty in the free atom, so its count is mixed in from other states, and its weight in the filled states and at the Fermi level depends much on the projection.", "These states are calculated without spin–orbit coupling, which would split Pt 5d and Sb 5p."], "structure": {"cell": {"a": 4.387, "c": 10.099}, "sites": [["La", "2g", 0, 0.5, 0.2506], ["Ni", "1a", 0, 0, 0], ["Ni", "1b", 0.5, 0.5, 0], ["Ni", "2g", 0, 0.5, 0.6253], ["Pt", "1c", 0.5, 0.5, 0.5], ["Sb", "1d", 0, 0, 0.5], ["Sb", "2g", 0, 0.5, 0.873]], "relaxed_in": "r²SCAN", "starting_structure": "a calculated one from the Alexandria database"}, "values": {"filled_shells": {"La 5d": {"electrons_per_atom": 2.3, "centre_eV": -2.66, "lower_mark_eV": null, "upper_mark_eV": -0.4}, "La 4f": {"electrons_per_atom": 0.2, "centre_eV": -1.86, "lower_mark_eV": -4.7, "upper_mark_eV": -0.2}, "Ni 3d": {"electrons_per_atom": 8.9, "centre_eV": -1.72, "lower_mark_eV": -3.4, "upper_mark_eV": -0.6}, "Pt 5d": {"electrons_per_atom": 9.1, "centre_eV": -3.01, "lower_mark_eV": -4.6, "upper_mark_eV": -0.7}, "Sb 5s": {"electrons_per_atom": 1.5, "centre_eV": -10.15, "lower_mark_eV": -10.9, "upper_mark_eV": -6.5}, "Sb 5p": {"electrons_per_atom": 3.6, "centre_eV": -3.68, "lower_mark_eV": -5.5, "upper_mark_eV": -1.1}}, "states_at_the_fermi_level_per_eV_per_atom": 0.69, "mean_states_per_eV_per_atom_in_ranges_from_the_fermi_level": {"−1.5 to 0 eV": 1.35, "−0.3 to 0 eV": 0.91, "0 to 0.3 eV": 0.49, "0 to 1.5 eV": 0.43}, "shares_at_the_fermi_level_percent": {"Ni 3d": 45, "La 5d": 18, "Sb 5p": 17, "Pt 5d": 9, "La 4f": 3, "Sb 5s": 1, "the rest": 7}, "states_at_the_fermi_level_per_eV_per_atom_of_its_element": {"La 5d": 0.62, "La 4f": 0.1, "Ni 3d": 0.78, "Pt 5d": 0.6, "Sb 5s": 0.026, "Sb 5p": 0.39}}, "ground_state": {"method": "r²SCAN", "program": "our DFT code", "energy_above_hull_meV_per_atom": 51, "magnetic_order": "none"}, "notes_on_the_results": {"notes": ["Part of La 5d lies far down, among the s bands, which pull its lower mark down to −7.7 eV, so that isn't given as a value.", "Within 1.5 eV of the Fermi level the density of states, per eV and atom and averaged over about 0.1 eV, is highest (2.99) at the lower end of that range. Within 1.5 eV of the Fermi level it is lowest (0.30) at +1.45 eV."]}, "run_times": {"this_property": ["Our DFT code, r²SCAN single point with density of states (10 atoms, 256 k-points, 1,575-point k-mesh for the density of states): 38 s on 16 vCPUs (AMD EPYC)."]}}